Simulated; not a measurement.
{"formula": "TaMnFeSn", "space_group": "F-43m", "property": "magnetic ground state among collinear orders", "method": {"name": "r²SCAN", "program": "dft", "known_error": "On metals of V to Ni other than oxides and halides in our tests, it told rightly whether a magnet has a net moment or is an antiferromagnet in 82 of 96, made strong magnets' net moments 14% too large on average, and gave moments to 13 of 22 that have no magnetic order. Its competing phases and elements may have used any of our builds. Put on one zero, their energies agreed within 0.13 meV per atom in nine of ten, but about one magnetic run in fifty ended in another state."}, "notes": ["The moments are spins alone, and a site's is that within a sphere whose radius is about 0.4 of its atom's shortest bond.", "The values with spin–orbit coupling rest on a further run, with no atom moved and the spins started along c. All the others leave it out.", "r²SCAN puts the magnetic metals Cr, Fe and Co too low in energy beside many of their compounds, so one that has been made can seem unstable, most of all where that element is among its competing phases. r²SCAN puts grey tin, the reference for Sn, about 0.1 eV per atom too far below white tin, the metal (against the real difference in Mehl et al., arXiv:2010.07168). So a metal's formation energy can be about 0.1 eV too high for each Sn atom, as our fit to measured intermetallics also finds, with a wide scatter. That changes its energy above the hull only where elemental Sn is a competing phase.", "Plain r²SCAN's moments in the antiferromagnetic metals that we tested were about right where the measured ones are large, but 1 to 2 μB too high where those are about 2 μB or less. Plain r²SCAN also gives moments, small or large, to many metals that have no magnetic order."], "caution": "Some of these results are doubtful; see the notes after them.", "values": {"magnetic_order": "antiferromagnetic", "kind_of_order_is_decided_in_this_method": true, "net_moment_μB_per_formula_unit": 0.0, "site_moments_μB": {"Mn": [2.7, -2.7], "Fe": [2.28, -2.28]}, "with_spin_orbit": {"sizes_of_spin_moments_μB": {"Mn": 2.7, "Fe": 2.27}}, "without_it_on_the_same_k_points": {"sizes_of_spin_moments_μB": {"Mn": 2.7, "Fe": 2.28}}, "list_of_orders": [{"order": "the ground state's order (spins opposed in 1/3 of the Fe–Mn pairs at 3.15 Å and 2/3 of the Mn–Mn pairs at 4.45 Å)", "energy_meV_per_magnetic_atom": -28}, {"order": "parallel spins on Mn and Fe with Ta opposed", "energy_meV_per_magnetic_atom": 0}, {"order": "spins opposed in 1/4 of the Fe–Mn pairs at 3.15 Å and half of the Mn–Mn pairs at 4.45 Å", "energy_meV_per_magnetic_atom": 22}, {"order": "Fe opposed to Mn (spins opposed in all of the Fe–Mn pairs at 3.15 Å and none of the Mn–Mn pairs at 4.45 Å) (1.4 μB on Mn and 1.3 μB on Fe)", "energy_meV_per_magnetic_atom": 198}]}, "structure": {"cell": {"a": 6.245}, "sites": [["Ta", "4a", 0, 0, 0], ["Mn", "4c", 0.25, 0.25, 0.25], ["Fe", "4d", 0.75, 0.75, 0.75], ["Sn", "4b", 0.5, 0.5, 0.5]], "relaxed_in": "r²SCAN", "starting_structure": "a calculated one from the Open Quantum Materials Database"}, "ground_state": {"method": "r²SCAN", "program": "dft", "energy_above_hull_meV_per_atom": 111}, "notes_on_the_results": {"notes": ["By their coarse meshes of k-points, the list's energies can be several meV off.", "Spins are opposed in 1/3 of the Fe–Mn pairs at 3.12 Å and in 2/3 of the Fe–Fe pairs at 4.42 Å. The spins form alternating (100) layers, 3.1 Å apart.", "This is the lowest state found from ten collinear starts. The list's distances and energies, per Mn or Fe atom, are from rougher runs with fewer k-points, on the structure relaxed from parallel spins. With the two compared states relaxed and with the full k-points, this state lies 39 meV per Mn or Fe atom below the state whose large Mn and Fe spins are parallel. The list leaves out further states, from +36 up.", "In its magnetic order, a distortion strains the crystal by up to 1.1%, which is averaged out in the structure that is given."]}}